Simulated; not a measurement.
{"formula": "CaF2", "space_group": "Fm-3m", "property": "the electronic and static permittivities, Born charges and optical vibrations at Γ", "method": {"name": "the dielectric response, starting from the crystal as relaxed in HSEsol", "program": "our DFT code", "run_in": "HSEsol", "as_run": ["Our DFT code calculated the response to a field and the vibrations at Γ by perturbation theory in HSEsol, for the relaxed crystal."], "by_quantity": ["birefringence: HSEsol, of the electrons alone, at long wavelengths; in size", "refractive index: HSEsol, of the electrons alone, at long wavelengths"], "in_general": "Perturbation theory gives the electronic permittivity and, except in most magnets, the Born charges. Where it can't take the ground state's functional, another stands in. Harmonic vibrations give the ions' part. Against measurements, r²SCAN's electronic permittivity was typically 5% off (HSE06's 2%), at worst 31% high or 66% low, and the top frequency 3%. Across 120 crystals, r²SCAN's static permittivity was typically 4% off below 20, and 21% above. Our DFT code gives the electrons' response and force constants. A repeat uses VASP. Our own scripts take slopes where runs give only forces or Berry phases, impose symmetry and sum rules, find the modes, and apply Gonze and Lee's formulas."}, "notes": ["Our DFT code calculated the response to a field and the vibrations at Γ by perturbation theory in HSEsol, for the relaxed crystal."], "values": {"electronic_permittivity": 2.15, "static_permittivity": 7.2, "refractive_index": 1.465, "birefringence": 0, "lowest_optical_vibration_at_Γ_in_cm⁻¹": 263, "highest_vibration_at_Γ_without_the_longitudinal_shift_in_cm⁻¹": 329, "highest_vibration_at_Γ_with_the_longitudinal_shift_in_cm⁻¹": 482}, "structure": {"cell": {"a": 5.399}, "sites": [["Ca", "4a", 0, 0, 0], ["F", "8c", 0.25, 0.25, 0.25]], "relaxed_in": "HSEsol", "starting_structure": "a measured one from the Crystallography Open Database"}, "notes_on_the_results": {"notes": ["Electronic permittivity ε∞, with the ions held: 2.15. Well below the gap and above the vibrations, the mean gives a refractive index of 1.465.", "Born charges in e, as means over directions: Ca +2.34, F −1.17.", "Static permittivity, with the ions free and the cell held: 7.21. The ions' part comes from the vibration at 263 cm⁻¹, whose kinetic energy is 51% F and 49% Ca.", "Optical vibrations at Γ, without the longitudinal shift, in cm⁻¹: 263* (×3), 329 (×3). Those marked * are infrared-active. The lowest one's kinetic energy is 51% F and 49% Ca, and the highest one's 100% F. With the field that a long polar wave brings, the highest frequency in any direction is 482 cm⁻¹, and that vibration's kinetic energy is 51% F and 49% Ca."]}, "run_times": {"this_calculation": ["Our DFT code, HSEsol DFPT Γ-point phonons with their ground state (3 atoms, 6×6×6 k-mesh): 20 s on 16 vCPUs (Intel Xeon).", "Our DFT code, HSEsol single point (3 atoms, 4×4×4 k-mesh): 2 s on 16 vCPUs (Intel Xeon).", "Our DFT code, HSEsol DFPT permittivity and Born charges with their ground state (3 atoms, 4×4×4 k-mesh): 9 s on 16 vCPUs (Intel Xeon).", "Together these used 8.3 vCPU-minutes."]}}